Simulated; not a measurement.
{"formula": "TiCrPd14", "space_group": "P4/mmm", "property": "electric field gradients and quadrupole couplings", "method": {"name": "r²SCAN", "program": "our DFT code", "known_error": "In our tests on 74 crystals, none a known magnet or with a U, 83 quadrupole couplings lay typically 10% from the measured ones, but small ones can be far off, and in four salts with nearly degenerate d orbitals Fe's Mössbauer splittings were mostly 1.6 to 3 times too large."}, "notes": ["The gradients are for atoms at rest. Vzz is the tensor's principal value of largest size. A coupling is the size of eQVzz/h, for the isotope's tabulated quadrupole moment Q (Stone, IAEA, INDC(NDS)-0833, 2021). A site's number counts its element's sites in the structure's order.", "The gradients are those of the magnetic state, whose order, uneven filling of the orbitals or slight distortion can give a site a gradient or an asymmetry that the structure's symmetry forbids. Where it makes a site's atoms differ, the largest is given. An NQR line leaves out the hyperfine field of that order, which would split it.", "The remaining notes are on the crystal's structure and ground state.", "r²SCAN puts the magnetic metals Cr, Fe and Co too low in energy beside many of their compounds, so one that has been made can seem unstable, most of all where that element is among its competing phases.", "r²SCAN can give a metal moments that are too large, or that the real one lacks, and can choose the wrong order."], "caution": "Some of these results are doubtful; see the notes after them.", "values": {"sites": {"Ti": {"Vzz_1e21_V_per_m2": -1.17, "asymmetry": 0.0, "Vzz_axis": "along c", "isotope": "49Ti", "quadrupole_coupling_size_MHz": 7.0, "highest_NQR_line_MHz": 1.5}, "Cr": {"Vzz_1e21_V_per_m2": 1.4, "asymmetry": 0.0, "isotope": "53Cr", "quadrupole_coupling_size_MHz": 5.08, "highest_NQR_line_MHz": 2.54}, "Pd1": {"Vzz_1e21_V_per_m2": -3.43, "asymmetry": 0.0, "isotope": "105Pd", "quadrupole_coupling_size_MHz": 54.8, "highest_NQR_line_MHz": 16.4}, "Pd2": {"Vzz_1e21_V_per_m2": -3.39, "asymmetry": 0.0, "isotope": "105Pd", "quadrupole_coupling_size_MHz": 54.2, "highest_NQR_line_MHz": 16.2}, "Pd3": {"Vzz_1e21_V_per_m2": 0.67, "asymmetry": 0.87, "isotope": "105Pd", "quadrupole_coupling_size_MHz": 10.7, "highest_NQR_line_MHz": 2.9}, "Pd4": {"Vzz_1e21_V_per_m2": -5.23, "asymmetry": 0.98, "isotope": "105Pd", "quadrupole_coupling_size_MHz": 83.5, "highest_NQR_line_MHz": 22.2}, "Pd5": {"Vzz_1e21_V_per_m2": -2.79, "asymmetry": 0.98, "isotope": "105Pd", "quadrupole_coupling_size_MHz": 44.5, "highest_NQR_line_MHz": 11.8}}}, "structure": {"cell": {"a": 5.518, "c": 7.796}, "sites": [["Ti", "1a", 0, 0, 0], ["Cr", "1c", 0.5, 0.5, 0], ["Pd", "1b", 0, 0, 0.5], ["Pd", "1d", 0.5, 0.5, 0.5], ["Pd", "2e", 0, 0.5, 0.5], ["Pd", "2f", 0, 0.5, 0], ["Pd", "8r", 0.2487, 0.2487, 0.2432]], "relaxed_in": "r²SCAN", "starting_structure": "a calculated one from the Alexandria database"}, "ground_state": {"method": "r²SCAN", "program": "our DFT code", "energy_above_hull_meV_per_atom": 17, "magnetic_order": "antiferromagnetic"}, "notes_on_the_results": {"notes": ["The gradient at Pd1, Pd2, Pd3, Pd4 and Pd5 is what is left of large parts that cancel. In our repeats of gradients over 0.3 × 10²¹ V/m² that passed our other checks, our DFT code's and VASP's sizes differed by over a quarter at 3 of 36 sites of Pd and 12 of 55 of Pt.", "At Cr, Pd1, Pd2, Pd3, Pd4 and Pd5, a coarser mesh of k-points may change the gradient by up to a quarter, or by 0.04 × 10²¹ V/m² where it is small.", "Where the asymmetry is near 1, Vzz's sign and axis say little."]}, "run_times": {"this_property": ["Our DFT code, r²SCAN single point with electric field gradients, 2 runs (32 atoms, spin-polarised): 68 s (128 k-points) and 2.9 min (256 k-points) on 16 vCPUs (Intel Xeon)."]}}